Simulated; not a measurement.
{"molecule": "ZrF4(OH2)", "what": "The cross section and rate for the ionisation of aquatetrafluorozirconium by electrons, with its polarisability, in the gas", "formula": "H2F4OZr", "ligands": {"OH2": "aqua"}, "about": "Each species is calculated as one molecule in vacuum, in its lowest form found. Molecules are chosen to fill series, and some have never been made.", "series": ["The ions of MF4(OH2), in the gas", "The ions of Zr(OH2)X4, in the gas", "The ions of ZrF4L (L neutral), in the gas"], "method": {"structure": "The lowest form found of the neutral, a singlet, from starts that the learned potential OrbMol-v2 proposed. It was relaxed in ωB97X-D3(BJ), in PySCF.", "cross_section": "The binary-encounter-Bethe (BEB) model of Kim and Rudd (Phys. Rev. A 50, 3954), a formula with no fitted constant, on the binding and kinetic energies of Hartree–Fock orbitals from PySCF 2.15.1. Those are in def2-TZVP. The level with the largest share (94%) of the orbital that ωB97X-D3(BJ)'s ion lacks is moved to ωB97M-V's vertical ionisation energy, as is any that lies above that, and the others keep Hartree–Fock's energies, which are often too deep. The rates depend strongly on those levels, so they're rougher than the peak. It's the total over all the ions that a collision gives, but leaves out excitation followed by autoionisation. Orbitals of like energies are listed together. Atoms beyond Ne have that basis uncontracted, and SBKJC core potentials, after Huo and Kim (Chem. Phys. Lett. 319, 576). Ionisation from those cores is left out.", "on_G₀W₀'s_levels": "The same sum, on ωB97X-D3(BJ)'s orbitals in that basis, with their binding energies from PySCF's G₀W₀ (density-fitted, by analytic continuation), and with no level moved. Each estimates a band of the photoelectron spectrum, without spin–orbit coupling, though beyond about 20 eV a real band often breaks up into satellites. Levels that DFT puts deeper than 40 eV only keep DFT's energies, and are marked so. A level's make-up is Löwdin's, in the free atoms' orbitals.", "dipole_and_polarisability": "ωB97M-V without its VV10 term, in PySCF, with all electrons in x2c-TZVPPall and diffuse functions. The polarisability is the electronic part alone, from the dipole in small static fields."}, "checks_against_measurements": ["On 1 measured peak cross section of a transition metal's compound, BEB on Hartree–Fock's levels is off by 0.30 Å² (2.0%), but that is too few to judge. BEB on G₀W₀'s levels is off by 9.7%.", "The rates, and the cross sections away from the peak, aren't checked.", "On 23 measured first photoelectron bands of transition metals' compounds (mostly closed shells), G₀W₀ is off by a mean of 0.25 eV (2.6%) and at most 0.7 eV, which passes the limit of 5% that was set beforehand. Their deeper levels aren't checked.", "On 16 measured polarisabilities (of hydrides, halides, three metallocenes and OsO4), ωB97M-V is off by a mean of 0.31 Å³ (3.6%), which passes the limit of 6% that was set beforehand, as do its trends. It had no case like this one, so this counts as unchecked."], "doubts": ["Some of these results are doubtful; see the notes after them."], "vertical_ionisation_energy_eV": {"ωB97M-V": 13.79, "PBE0-D3(BJ)": 13.19, "r²SCAN-D4": 12.54, "B2GP-PLYP-D3(BJ)": 14.2, "CCSD(T)": 14.2}, "Hartree–Fock_orbitals_[binding_eV,kinetic_eV,electrons]": [[16.2, 73.9, 2, "moved to the ionisation energy"], [16.8, 83.3, 8], [17.0, 81.6, 4], [17.4, 79.8, 2], [18.0, 75.6, 6], [18.2, 78.1, 4], [19.3, 59.0, 2], [22.2, 49.5, 2], [39.2, 74.6, 2], [39.9, 88.7, 6], [41.9, 105.6, 2], [45.4, 59.1, 6], [71.0, 27.8, 2], [562.1, 794.4, 2], [714.7, 1013.4, 8]], "BEB_cross_section_Å²": {"15 eV": 0.0433, "20 eV": 0.879, "30 eV": 3.63, "50 eV": 6.73, "70 eV": 8.2, "100 eV": 8.97, "200 eV": 8.39, "500 eV": 5.6, "1000 eV": 3.58}, "its_peak": {"eV": 118, "Å²": 9.05}, "BEB_rate_coefficient_for_Maxwellian_electrons_m³_per_s": {"kT = 2 eV": {"value": 1.5e-17, "with_the_methods'_highest_and_lowest_ionisation_energies": [1.4e-17, 2.2e-17]}, "kT = 3 eV": {"value": 2.9e-16, "with_the_methods'_highest_and_lowest_ionisation_energies": [2.8e-16, 3.5e-16]}, "kT = 5 eV": {"value": 3.8e-15, "with_the_methods'_highest_and_lowest_ionisation_energies": [3.7e-15, 4.2e-15]}, "kT = 10 eV": {"value": 3.4e-14, "with_the_methods'_highest_and_lowest_ionisation_energies": [3.3e-14, 3.5e-14]}}, "on_G₀W₀'s_levels": {"G₀W₀_levels_[binding_eV,kinetic_eV,electrons,make-up]": [[14.4, 83.0, 6, "82% F 2p"], [14.7, 84.0, 8, "94% F 2p"], [15.2, 80.1, 2, "75% F 2p"], [15.7, 76.5, 6, "82% F 2p"], [15.9, 75.0, 4, "75% F 2p"], [17.6, 58.8, 2, "71% O 2p"], [21.2, 50.3, 2, "70% O 2p, 27% H 1s"], [34.6, 83.7, 2, "45% O 2s, 29% F 2s"], [35.0, 99.0, 6, "69% F 2s"], [36.0, 106.5, 2, "89% F 2s"], [40.2, 47.1, 6, "82% Zr 4p"], [62.3, 27.8, 2, "98% Zr 4s", "DFT's"], [525.3, 793.8, 2, "100% O 1s", "DFT's"], [673.1, 1012.9, 8, "100% F 1s", "DFT's"]], "BEB_cross_section_Å²": {"15 eV": 0.0898, "20 eV": 1.88, "30 eV": 5.13, "50 eV": 8.66, "70 eV": 10.2, "100 eV": 10.9, "200 eV": 9.95, "500 eV": 6.53, "1000 eV": 4.14}, "its_peak": {"eV": 110, "Å²": 10.9}, "BEB_rate_coefficient_for_Maxwellian_electrons_m³_per_s": {"kT = 2 eV": 3.7e-17, "kT = 3 eV": 6.1e-16, "kT = 5 eV": 6.5e-15, "kT = 10 eV": 4.9e-14}, "agreement": "Its first level, at 14.20 eV, is 3% above ωB97M-V's vertical ionisation energy. Its peak is 21% above that on Hartree–Fock's levels, and its rate at kT = 3 eV is 107% above theirs."}, "in_ωB97M-V": {"dipole_moment_D": 4.72, "mean_polarisability_Å³": 6.52}, "atoms_in_ωB97X-D3(BJ)_Å": "Zr 0.000 0.000 0.000; F -1.485 0.162 -1.184; F 0.867 -1.551 -0.746; F 0.930 1.642 -0.274; F -0.925 -0.139 1.686; O 1.728 -0.502 1.574; H 1.424 -0.615 2.481; H 2.283 -1.255 1.345", "notes_on_the_results": {"doubts": ["ωB97M-V is 0.41 eV from CCSD(T) for the vertical ionisation energy, so the main value is unsure."]}, "run_times": ["ωB97X-D3(BJ) relaxations of a neutral species, with its vibrations, and its single points in four functionals and with spin–orbit coupling, and its ions at that structure, its Hartree–Fock orbitals and its dipole in small fields, in PySCF (8 atoms): 597 s on 8 vCPUs (AMD EPYC).", "ωB97X-D3(BJ) single points of a neutral and its cation, with the neutral's Hartree–Fock orbitals and G0W0 levels, in PySCF (8 atoms): 65 s on 4 vCPUs (Intel Xeon)."]}